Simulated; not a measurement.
{"formula": "Ba3CaZn2", "space_group": "P4/mmm", "property": "electric field gradients and quadrupole couplings", "method": {"name": "r²SCAN", "program": "dft", "known_error": "In our tests on 74 crystals, 83 quadrupole couplings of various elements lay typically 10% from the measured ones, and within 25% four times in five, though small ones can be far off."}, "notes": ["The gradients are for atoms at rest. Vzz is the tensor's principal value of largest size. A coupling is the size of eQVzz/h, for the isotope's tabulated quadrupole moment Q (Stone, IAEA, INDC(NDS)-0833, 2021). A site's number counts its element's sites in the structure's order."], "caution": "Some of these results are doubtful; see the notes after them.", "structure": {"cell": {"a": 4.106, "c": 14.362}, "sites": [["Ba", "1a", 0, 0, 0], ["Ba", "2g", 0, 0, 0.2777], ["Ca", "1d", 0.5, 0.5, 0.5], ["Zn", "2h", 0.5, 0.5, 0.146]], "relaxed_in": "r²SCAN", "starting_structure": "a calculated one from the Alexandria database"}, "values": {"sites": {"Ba1": {"Vzz_1e21_V_per_m2": 1.14, "asymmetry": 0.0, "isotope": "137Ba", "quadrupole_coupling_size_MHz": 6.5, "highest_NQR_line_MHz": 3.25}, "Ba2": {"Vzz_1e21_V_per_m2": -1.59, "asymmetry": 0.0, "isotope": "137Ba", "quadrupole_coupling_size_MHz": 9.08, "highest_NQR_line_MHz": 4.54}, "Ca": {"Vzz_1e21_V_per_m2": 0.44, "asymmetry": 0.0, "isotope": "43Ca", "quadrupole_coupling_size_MHz": 0.436, "highest_NQR_line_MHz": 0.093}, "Zn": {"Vzz_1e21_V_per_m2": 0.53, "asymmetry": 0.0, "Vzz_axis": "along c", "isotope": "67Zn", "quadrupole_coupling_size_MHz": 1.56, "highest_NQR_line_MHz": 0.469}}}, "ground_state": {"method": "r²SCAN", "program": "dft", "energy_above_hull_meV_per_atom": 47, "magnetic_order": "none"}, "notes_on_the_results": {"notes": ["At Ba1, Ba2 and Ca, a coarser mesh of k-points may change the gradient by up to a quarter, or by 0.04 × 10²¹ V/m² where it is small.", "The remaining notes are on the crystal's structure and ground state.", "Another structure of this formula, one from OQMD in space group P4mm, lies 21 meV per atom below the crystal."]}, "run_times": {"this_property": ["r²SCAN single point with electric field gradients (6 atoms, 1,568 k-points): 7 s on 16 vCPUs (AMD EPYC).", "r²SCAN single point with electric field gradients (6 atoms, 726 k-points): 22 s on 4 vCPUs (Intel Xeon).", "Together these used 3.3 vCPU-minutes."]}}